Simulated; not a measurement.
{"formula": "Pr3Os4Ge13", "space_group": "Pm-3n", "property": "Bader charges", "method": {"name": "r²SCAN, with Bader's analysis of the density", "program": "our DFT code", "known_error": "In our tests on ten compounds of lanthanides with 4f in the core, our DFT code's charge on the lanthanide was 0.03 to 0.08 e higher than VASP's, and no other element's differed by more."}, "notes": ["Sites are numbered by element in the order of the structure's list, and are given only where an element's atoms differ by 0.05 e or more.", "A Bader charge is not an oxidation state: in a salt it's usually smaller, and in an alloy it also counts how the atoms share the space.", "Our own script averages the atoms' charges, and gives any maximum of the density on a bond between two like atoms of a non-metal or metalloid to those atoms.", "Electrons between the atoms, as in an electride, count as an atom's unless the density has a maximum there.", "The values leave out spin–orbit coupling.", "The remaining notes are on the crystal's structure and ground state.", "Pr is calculated as trivalent, with its 4f electrons held in the core, so their moment and levels are left out. Its PAW file is pslibrary's, regenerated with an added f projector that was set by agreement with VASP.", "The ground state's values with spin–orbit coupling are our DFT code's without it, plus the changes that VASP finds in r²SCAN, since our DFT code can't add it with our PAW files that hold 4f electrons in the core."], "values": {"mean_charges_e": {"Pr": 1.61, "Os": -0.93, "Ge": -0.08}, "charges_of_unlike_sites_e": {"Ge1": -0.26, "Ge2": -0.07}, "mean_basin_volumes_Å3": {"Pr": 19.4, "Os": 20.4, "Ge": 18.7}}, "structure": {"cell": {"a": 9.151}, "sites": [["Pr", "6c", 0.25, 0, 0.5], ["Os", "8e", 0.25, 0.25, 0.25], ["Ge", "2a", 0, 0, 0], ["Ge", "24k", 0, 0.1443, 0.2897]], "relaxed_in": "r²SCAN", "starting_structure": "a calculated one from the Materials Project"}, "ground_state": {"method": "r²SCAN", "program": "our DFT code", "energy_above_hull_meV_per_atom": 81, "magnetic_order_without_4f_moments": "none"}, "run_times": {"this_property": ["Our DFT code, r²SCAN single point with Bader charges (40 atoms, 128 k-points): 97 s on 16 vCPUs (Intel Xeon)."]}}